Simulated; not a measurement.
{"formula": "ScCo4Sn6", "space_group": "I-42m", "property": "electric field gradients and quadrupole couplings", "method": {"name": "r²SCAN", "program": "dft", "known_error": "In our tests on 74 crystals, none a known magnet or with a U, 83 quadrupole couplings lay typically 10% from the measured ones, but small ones can be far off, and in four salts with nearly degenerate d orbitals Fe's Mössbauer splittings were mostly 1.6 to 3 times too large."}, "notes": ["The gradients are for atoms at rest. Vzz is the tensor's principal value of largest size. A coupling is the size of eQVzz/h, for the isotope's tabulated quadrupole moment Q (Stone, IAEA, INDC(NDS)-0833, 2021). A site's number counts its element's sites in the structure's order.", "Spin–orbit coupling is left out, which can move the gradients at and beside Sn. In our tests it moved some heavy elements' by next to nothing, and Bi's in Bi₂Se₃ by over half.", "The gradients are those of the magnetic state, whose order, uneven filling of the orbitals or slight distortion can give a site a gradient or an asymmetry that the structure's symmetry forbids. Where it makes a site's atoms differ, the largest is given. An NQR line leaves out the hyperfine field of that order, which would split it.", "The remaining notes are on the crystal's structure and ground state.", "r²SCAN puts the magnetic metals Cr, Fe and Co too low in energy beside many of their compounds, so one that has been made can seem unstable, most of all where that element is among its competing phases. r²SCAN puts grey tin, the reference for Sn, about 0.1 eV per atom too far below white tin, the metal (against the real difference in Mehl et al., arXiv:2010.07168). So a metal's formation energy can be about 0.1 eV too high for each Sn atom, as our fit to measured intermetallics also finds, with a wide scatter. That changes its energy above the hull only where elemental Sn is a competing phase."], "caution": "Some of these results are doubtful; see the notes after them.", "structure": {"cell": {"a": 6.589, "c": 9.313}, "sites": [["Sc", "2a", 0, 0, 0], ["Co", "8i", 0.177, 0.177, 0.4284], ["Sn", "4c", 0, 0.5, 0], ["Sn", "8i", 0.1675, 0.1675, 0.7115]], "relaxed_in": "r²SCAN", "starting_structure": "a calculated one from the Open Quantum Materials Database"}, "values": {"sites": {"Sc": {"Vzz_1e21_V_per_m2": 2.25, "asymmetry": 0.0, "Vzz_axis": "along c", "isotope": "45Sc", "quadrupole_coupling_size_MHz": 12.0, "highest_NQR_line_MHz": 2.56}, "Co": {"Vzz_1e21_V_per_m2": -1.76, "asymmetry": 0.1, "isotope": "59Co", "quadrupole_coupling_size_MHz": 17.9, "highest_NQR_line_MHz": 3.83}, "Sn1": {"Vzz_1e21_V_per_m2": 26.9, "asymmetry": 0.5}, "Sn2": {"Vzz_1e21_V_per_m2": -23.3, "asymmetry": 0.17}}}, "ground_state": {"method": "r²SCAN", "program": "dft", "energy_above_hull_meV_per_atom": 56, "magnetic_order": "ferromagnetic"}, "notes_on_the_results": {"notes": ["At Co, Sn1 and Sn2, a coarser mesh of k-points may change the gradient by up to a quarter, or by 0.04 × 10²¹ V/m² where it is small.", "The remaining notes are on the crystal's structure and ground state.", "DFT often gives a metal weak moments that the real one lacks, so this one's may not be real."]}, "run_times": {"this_property": ["r²SCAN single point with electric field gradients, 2 runs (11 atoms, spin-polarised): 49 s (432 k-points) and 84 s (10×10×10 k-mesh) on 16 vCPUs (AMD EPYC)."]}}